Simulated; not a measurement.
{"formula": "NiPaU2S5", "space_group": "Cmc2_1", "property": "Bader charges", "method": {"name": "r²SCAN, with Bader's analysis of the density", "program": "our DFT code", "known_error": "In our tests on over 100 crystals, our DFT code's and VASP's mean charges of an element differed by 0.01 e in the median, and by about 0.3 e at most, in perchlorates, where our DFT code's match a calculation with all the electrons."}, "notes": ["Sites are numbered by element in the order of the structure's list, and are given only where an element's atoms differ by 0.05 e or more.", "A Bader charge is not an oxidation state: in a salt it's usually smaller, and in an alloy it also counts how the atoms share the space.", "Our own script averages the atoms' charges, and gives any maximum of the density on a bond between two like atoms of a non-metal or metalloid to those atoms.", "Electrons between the atoms, as in an electride, count as an atom's unless the density has a maximum there.", "The values leave out spin–orbit coupling.", "The remaining notes are on the crystal's structure and ground state.", "Few compounds of Pa have been made, so a missing competing phase is likelier than usual.", "A partly filled 5f shell has several states in r²SCAN, and a calculation can end in one that is up to 0.1 eV per atom above the lowest, with another gap and another ranking of the magnetic orders. In our tests, r²SCAN's volumes for metals with moments on uranium, plutonium or americium ran from 6% too small to 15% too large.", "The ground state's moments on protactinium and uranium are the spins alone, without the orbital moments that spin–orbit coupling brings. The real moments on protactinium and uranium, and their order, may be quite different, and in many such metals they vanish.", "DFT can miss strong correlation in the 5f bands of protactinium and uranium, so the real states at the Fermi level may be quite different.", "r²SCAN can give a metal moments that are too large, or that the real one lacks, and can choose the wrong order."], "caution": "The crystal's structure or ground state is in some doubt; see the notes after the results.", "values": {"mean_charges_e": {"Ni": 0.2, "Pa": 2.01, "U": 1.85, "S": -1.18}, "charges_of_unlike_sites_e": {"S1": -1.16, "S2": -1.28, "S3": -1.2, "S4": -1.25, "S5": -1.03}, "mean_basin_volumes_Å3": {"Ni": 12.2, "Pa": 19.8, "U": 20.4, "S": 22.5}}, "structure": {"cell": {"a": 3.747, "b": 16.479, "c": 12.001}, "sites": [["Ni", "4a", 0, 0.0549, 0], ["Pa", "4a", 0, 0.3232, 0.388], ["U", "4a", 0, 0.3825, 0.7179], ["U", "4a", 0, 0.3917, 0.0635], ["S", "4a", 0, 0.0045, 0.6654], ["S", "4a", 0, 0.1575, 0.3933], ["S", "4a", 0, 0.1832, 0.0548], ["S", "4a", 0, 0.1958, 0.7205], ["S", "4a", 0, 0.4846, 0.4057]], "relaxed_in": "r²SCAN", "starting_structure": "a calculated one from the Alexandria database"}, "ground_state": {"method": "r²SCAN", "program": "our DFT code", "energy_above_hull_meV_per_atom": 40, "magnetic_order": "ferromagnetic", "kind_of_order_is_decided_in_this_method": false}, "notes_on_the_results": {"notes": ["The remaining notes are on the crystal's structure and ground state.", "The magnetic order is undecided, since the lowest states are too close to rank with confidence.", "Spin–orbit coupling takes the ground state's density of states at the Fermi level from 0.28 to 0.39 per eV per atom."]}, "run_times": {"this_property": ["Our DFT code, r²SCAN single point with Bader charges (18 atoms, 240 k-points, spin-polarised): 10 min on 16 vCPUs (Intel Xeon)."]}}